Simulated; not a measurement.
{"formula": "Mn4CoGaN2", "space_group": "P-6m2", "property": "electric field gradients and quadrupole couplings", "method": {"name": "r²SCAN", "program": "dft", "known_error": "In our tests on 74 crystals, none a known magnet or with a U, 83 quadrupole couplings lay typically 10% from the measured ones, but small ones can be far off, and in four salts with nearly degenerate d orbitals Fe's Mössbauer splittings were mostly 1.6 to 3 times too large."}, "notes": ["The gradients are for atoms at rest. Vzz is the tensor's principal value of largest size. A coupling is the size of eQVzz/h, for the isotope's tabulated quadrupole moment Q (Stone, IAEA, INDC(NDS)-0833, 2021). A site's number counts its element's sites in the structure's order.", "The gradients are those of the magnetic state, whose order, uneven filling of the orbitals or slight distortion can give a site a gradient or an asymmetry that the structure's symmetry forbids. Where it makes a site's atoms differ, the largest is given. An NQR line leaves out the hyperfine field of that order, which would split it.", "The remaining notes are on the crystal's structure and ground state.", "r²SCAN can give a metal moments that are too large, or that the real one lacks, and can choose the wrong order.", "r²SCAN's large moments on Mn made several metals' volumes over 5% too large in our tests."], "caution": "Some of these results are doubtful; see the notes after them.", "structure": {"cell": {"a": 2.87, "c": 12.8}, "sites": [["Mn", "2g", 0, 0, 0.3338], ["Mn", "2h", "1/3", "2/3", 0.1519], ["Co", "1a", 0, 0, 0], ["Ga", "1d", "1/3", "2/3", 0.5], ["N", "2i", "2/3", "1/3", 0.2446]], "relaxed_in": "r²SCAN", "starting_structure": "a calculated one from the Open Quantum Materials Database"}, "values": {"sites": {"Mn1": {"Vzz_1e21_V_per_m2": 0.84, "asymmetry": 0.22, "isotope": "55Mn", "quadrupole_coupling_size_MHz": 6.74, "highest_NQR_line_MHz": 2.0}, "Mn2": {"Vzz_1e21_V_per_m2": 1.43, "asymmetry": 0.96, "isotope": "55Mn", "quadrupole_coupling_size_MHz": 11.4, "highest_NQR_line_MHz": 3.03}, "Co": {"Vzz_1e21_V_per_m2": -4.8, "asymmetry": 0.96, "isotope": "59Co", "quadrupole_coupling_size_MHz": 48.7, "highest_NQR_line_MHz": 9.4}, "Ga": {"Vzz_1e21_V_per_m2": -11.3, "asymmetry": 0.25, "Vzz_axis": "along c", "isotope": "69Ga", "quadrupole_coupling_size_MHz": 46.9, "highest_NQR_line_MHz": 23.7}, "N": {"Vzz_1e21_V_per_m2": -0.85, "asymmetry": 0.14, "isotope": "14N", "quadrupole_coupling_size_MHz": 0.421, "highest_NQR_line_MHz": 0.33}}}, "ground_state": {"method": "r²SCAN", "program": "dft", "energy_above_hull_meV_per_atom": 148, "magnetic_order": "antiferromagnetic"}, "notes_on_the_results": {"notes": ["By Löwdin's projections, Ga's p orbital along the axis of Vzz holds 1.09 electrons, and the two across it 0.70 each on average. These counts move charge from anions to cations, so they compare only between sites with like neighbours, and to about 0.03 electron. In our tests such counts followed large changes of a gradient, but not always those of about 10%.", "At Mn1, Mn2, Co and N, a coarser mesh of k-points may change the gradient by up to a quarter, or by 0.04 × 10²¹ V/m² where it is small.", "Where the asymmetry is near 1, Vzz's sign and axis say little.", "The remaining notes are on the crystal's structure and ground state.", "In its magnetic order, a distortion shifts atoms by up to 0.08 Å, which is averaged out in the structure that is given."]}, "run_times": {"this_property": ["r²SCAN single point with electric field gradients, 2 runs (16 atoms, spin-polarised): 95 s (504 k-points) and 1.9 min (1,040 k-points) on 16 vCPUs (Intel Xeon).", "r²SCAN single point (16 atoms, 648 k-points, spin-polarised): 2.2 min on 16 vCPUs (Intel Xeon).", "Together these used 92 vCPU-minutes."]}}